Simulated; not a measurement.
{"formula": "NaMgSbS3", "space_group": "P2_1/m", "property": "refractive index and optical absorption", "method": {"name": "r²SCAN+rVV10 by independent particles, moved to HSE06's gap, without excitons, local fields, phonons or spin–orbit coupling", "program": "dft", "known_error": "In our tests on 54 crystals with direct gaps over 1.2 eV, it missed the refractive index measured below the gap by 3% on average, while Abbe numbers were about a quarter too high, and absorption near the edge was often only half the measured."}, "notes": ["If p, d or f levels of Sb form a band edge, spin–orbit coupling mixes them, which can brighten a weak or forbidden transition, though not one that parity forbids, and can shrink the spread between polarisations.", "The onsets share the error of HSE06's gap. In our tests on 150 semiconductors to which it gave 1 to 4 eV, HSE06 missed the measured gap by 0.3 eV on average, and was up to about 1 eV too narrow in ionic ones.", "Coordinates of k are in the reciprocal axes of the conventional cell.", "The remaining notes are on the crystal's structure and ground state.", "The gap in r²SCAN+rVV10 is typically 20 to 30% too narrow, by our tests.", "With spin–orbit coupling a gap in r²SCAN+rVV10 is usually too narrow, so it needn't be nearer the real one than the gap without."], "caution": "Some of these results are doubtful; see the notes after them.", "structure": {"cell": {"a": 6.761, "b": 3.832, "c": 9.616, "beta": 90.7}, "sites": [["Na", "2e", 0.0887, 0.25, 0.1794], ["Mg", "2e", 0.7404, 0.25, 0.4978], ["Sb", "2e", 0.3977, 0.25, 0.8244], ["S", "2e", 0.4166, 0.25, 0.3508], ["S", "2e", 0.7482, 0.25, 1.0165], ["S", "2e", 1.1021, 0.25, 0.6463]], "relaxed_in": "r²SCAN+rVV10", "starting_structure": "a calculated one from the Alexandria database"}, "values": {"refractive_index_at_long_wavelengths": 2.87, "electronic_permittivity": 8.22, "refractive_index_at_589_nm": 3.33, "refractive_index_at_589_nm_by_polarisation": {"at 30° from a": 3.16, "along b": 3.35, "at 31° from c": 3.47}, "birefringence_at_long_wavelengths": 0.203, "birefringence_at_589_nm": 0.306, "abbe_number": null, "onset_of_direct_absorption_at_1_per_μm_eV": 2.19, "onset_above_band_gap_eV": 0.25, "onset_of_direct_absorption_at_10_per_μm_eV": 2.75, "direct_absorption_at_589_nm_per_μm": 0.39, "efficiency_of_an_ideal_solar_cell_0.5_μm_thick_by_direct_absorption_percent": 16.9}, "ground_state": {"method": "r²SCAN+rVV10", "program": "dft", "energy_above_hull_meV_per_atom": 58, "magnetic_order": "none"}, "notes_on_the_results": {"notes": ["Every transition is moved up by 0.36 eV, which makes the least direct gap 2.08 eV, as in HSE06. The band gap in HSE06 is 1.95 eV, and without phonons nothing is absorbed between the two.", "The transition across r²SCAN+rVV10's least direct gap, at the zone-boundary point k = (0, 0, 0.5), is weak: its Kane energy 2|p|²/m is 0.46 eV, as a mean over polarisations. The first transition at that point whose mean Kane energy is 1 eV or more lies 0.39 eV higher.", "Some polarisation reaches 1 per μm at 2.10 eV, and at 2.52 eV all of them do, a spread of 0.43 eV. The first polarisation lies nearly perpendicular to the bc plane and the last along b, 90° apart.", "Up to 9 eV, the mean ε₂, smoothed by 0.1 eV, has peaks of 9.9 at 3.4 eV, 14 at 4.4 eV and 6.0 at 8.4 eV.", "Light of 589 nm lies above the direct gap, so the index there is the real part of a complex one, which we haven't tested and which can change fast with the wavelength. The mean index rises by 0.4507 from 656 to 486 nm, for an Abbe number of 5.2, which doesn't count, since the crystal absorbs at or near those wavelengths.", "Sunlight (AM1.5G) offers 15.8 mA/cm² above the band gap of 1.95 eV, of which a film 500 nm thick on a mirror, with no reflection at its front, absorbs 11.2 by direct transitions. With only the radiative loss of a perfect absorber with that gap, a film's efficiency would be 16.9%.", "Spin–orbit coupling, which is left out, narrows the least direct gap by 0.11 eV, and may move the onsets by as much.", "The remaining notes are on the crystal's structure and ground state.", "The crystal's relaxation moved far from the starting structure."]}, "run_times": {"this_property": ["HSE06 single point with band energies (12 atoms, 36 k-points, bands at 4 k-points): 19 s on 16 vCPUs (Intel Xeon).", "r²SCAN+rVV10 single point with independent-particle optics (12 atoms, 60 k-points, 30-point k-mesh for the optics, 100 bands, k·p interpolation between the k-points): 41 s on 4 vCPUs (Intel Xeon).", "r²SCAN+rVV10 single point with independent-particle optics (12 atoms, 60 k-points, 1 k-point for the optics, 20 empty bands): 60 s on 4 vCPUs (Intel Xeon).", "Together these used 12 vCPU-minutes."]}}